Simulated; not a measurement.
{"formula": "Hf3NiPd2GaAl2", "space_group": "Amm2", "property": "plasma frequency and Fermi velocity", "method": {"name": "r²SCAN", "program": "The DFT code and BoltzTraP2 26.3.1", "known_error": "In our tests on 28 metals, its plasma frequencies missed the measured ones by 13% in the median and were mostly too high, most of all in the magnets Fe and FeSn, at 1.7 and 2.6 times the measured."}, "notes": ["BoltzTraP2 interpolated the bands from 613 irreducible k-points. The sums over the Fermi surface are at 300 K, without spin–orbit coupling. The plasma frequency is Drude's, unscreened. All electrons are taken to have one mean free path λ, which isn't calculated. Correlations that make electrons heavier are left out."], "caution": "Some of these results are doubtful; see the notes after them.", "structure": {"cell": {"a": 3.461, "b": 12.185, "c": 7.086}, "sites": [["Hf", "2a", 0, 0, 0], ["Hf", "4d", 0, 0.1956, 0.4051], ["Ni", "2a", 0, 0, 0.6024], ["Pd", "4e", 0.5, 0.1688, 0.101], ["Ga", "2b", 0.5, 0, 0.3519], ["Al", "4e", 0.5, 0.1221, 0.7282]], "relaxed_in": "r²SCAN", "starting_structure": "a calculated one from the Open Quantum Materials Database"}, "values": {"plasma_frequency_eV": 3.07, "rms_fermi_velocity_1e5_m_per_s": 5.04, "resistivity_times_mean_free_path_1e-16_ohm_m2": 26.7, "lowest_plasma_frequency_eV": 0.97, "highest_plasma_frequency_eV": 5.12, "resistivity_times_mean_free_path_along_best_axis_1e-16_ohm_m2": 9.66, "resistivity_times_mean_free_path_along_worst_axis_1e-16_ohm_m2": 257}, "ground_state": {"method": "r²SCAN", "program": "dft", "energy_above_hull_meV_per_atom": 10, "magnetic_order": "none"}, "notes_on_the_results": {"notes": ["The plasma frequency is 5.12 eV along a, 1.06 along c and 0.97 along b, with a root mean square of 3.07. On their own k-mesh, these sums have 0.24 states per eV and atom at the Fermi level.", "The resistivity times λ is 9.66 × 10⁻¹⁶ Ω m² along a, 208 along c and 257 along b, with a harmonic mean of 26.7.", "Its free electrons move almost only along one direction. Such a metal often opens a gap by a Peierls distortion, which needs a larger cell or less symmetry than the relaxation allows."]}, "run_times": {"this_property": ["r²SCAN single point with band energies (9 atoms, 288 k-points, bands at 96 k-points): 32 s on 4 vCPUs (AMD EPYC).", "r²SCAN single point with band energies, 4 runs (9 atoms, 288 k-points): from 18 s (bands at 228 k-points) to 38 s (bands at 613 k-points) on 16 vCPUs (AMD EPYC), summing to 1.8 min.", "BoltzTraP2, band interpolation and Boltzmann transport, 3 runs (9 atoms, 5 bands): from 3 s (96 irreducible k-points) to 4 s (613 irreducible k-points) on 4 vCPUs (AMD EPYC), summing to 10 s.", "Together these used 31 vCPU-minutes."]}}